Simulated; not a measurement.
{"formula": "AgZnGa2", "space_group": "P4/mmm", "property": "orbital make-up of the electronic states", "method": {"name": "r²SCAN, with Löwdin's projections of the states", "program": "our DFT code", "known_error": "In our tests on 61 crystals, our DFT code and VASP agreed within 0.05 eV on a centre and 1 point on a share nine times in ten, but another choice of orbitals often changes a share by 10 to 60% of itself, and typically moves a centre by 0.1 eV, or by 0.3 for an early metal's d and 0.7 for a metal's p."}, "notes": ["Our DFT code projects the states on free atoms' orbitals, made orthogonal by Löwdin's method, and our own script averages over energy, so counts and shares are approximate.", "A shell's centre is the mean energy of the middle 80% of its filled states, over all its element's atoms, and its marks are the means around their 10% and 90% points. Its count includes its share of the bonds, so a formally empty shell has one too.", "In our tests against measurement (in arXiv:1505.05245 and arXiv:2007.11150), r²SCAN put the d states of Zn and Cd 1.6 to 3.2 eV too high.", "Energies are from the Fermi level, and states are counted down to −12 eV, or −17 for Zn 3d, Ga 4s and Ga 4p. A shell may have gaps between its marks, so its centre is a mean and needn't be a level. Weight in a distant band can pull a mark far out, and the centre too.", "Densities of states are of both spins, and are converged to about 5%, except beside narrow peaks and in dips. Those at the Fermi level are averaged over about 0.1 eV, so beside a steep edge they take in its tail.", "The rest of the states lies in shells that aren't named, such as most elements' outer s, or in no orbital, as between the atoms. Most metals' empty p shells aren't projected on, so their neighbours' counts and shares take in part of that weight."], "structure": {"cell": {"a": 4.017, "c": 4.102}, "sites": [["Ag", "1a", 0, 0, 0], ["Zn", "1c", 0.5, 0.5, 0], ["Ga", "2e", 0, 0.5, 0.5]], "relaxed_in": "r²SCAN", "starting_structure": "a calculated one from the Alexandria database"}, "values": {"filled_shells": {"Ag 4d": {"electrons_per_atom": 9.8, "centre_eV": -5.56, "lower_mark_eV": -6.5, "upper_mark_eV": -4.1}, "Zn 3d": {"electrons_per_atom": 10.0, "centre_eV": -7.94, "lower_mark_eV": -8.2, "upper_mark_eV": -7.4}, "Ga 4s": {"electrons_per_atom": 1.3, "centre_eV": -6.13, "lower_mark_eV": -10.0, "upper_mark_eV": -1.1}, "Ga 4p": {"electrons_per_atom": 2.4, "centre_eV": -4.16, "lower_mark_eV": -8.7, "upper_mark_eV": -0.8}}, "states_at_the_fermi_level_per_eV_per_atom": 0.3, "mean_states_per_eV_per_atom_in_ranges_from_the_fermi_level": {"−1.5 to 0 eV": 0.31, "−0.3 to 0 eV": 0.28, "0 to 0.3 eV": 0.29, "0 to 1.5 eV": 0.33}, "shares_at_the_fermi_level_percent": {"Ga 4p": 50, "Ga 4s": 18, "Ag 4d": 6, "Zn 3d": 1, "the rest": 25}, "states_at_the_fermi_level_per_eV_per_atom_of_its_element": {"Ag 4d": 0.07, "Zn 3d": 0.01, "Ga 4s": 0.11, "Ga 4p": 0.3}}, "ground_state": {"method": "r²SCAN", "program": "our DFT code", "energy_above_hull_meV_per_atom": 132, "magnetic_order": "none"}, "notes_on_the_results": {"notes": ["Within 1.5 eV of the Fermi level the density of states, per eV and atom and averaged over about 0.1 eV, is highest (0.40) at +0.90 eV. Within 1.5 eV of the Fermi level it is lowest (0.28) at −0.05 eV."]}, "run_times": {"this_property": ["Our DFT code, r²SCAN single point with density of states (4 atoms, 9×9×9 k-mesh, 16×16×16 k-mesh for the density of states): 25 s on 4 vCPUs (Intel Xeon)."]}}